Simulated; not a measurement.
{"formula": "Y4AgTe3", "space_group": "Cmmm", "property": "Bader charges", "method": {"name": "r²SCAN+rVV10, with Bader's analysis of the density", "program": "our DFT code", "known_error": "In our tests on over 100 crystals, our DFT code's and VASP's mean charges of an element differed by 0.01 e in the median, and by about 0.3 e at most, in perchlorates, where our DFT code's match a calculation with all the electrons."}, "notes": ["Sites are numbered by element in the order of the structure's list, and are given only where an element's atoms differ by 0.05 e or more.", "A Bader charge is not an oxidation state: in a salt it's usually smaller, and in an alloy it also counts how the atoms share the space.", "Our own script averages the atoms' charges, and gives any maximum of the density on a bond between two like atoms of a non-metal or metalloid to those atoms.", "Electrons between the atoms, as in an electride, count as an atom's unless the density has a maximum there.", "The values leave out spin–orbit coupling."], "values": {"mean_charges_e": {"Ag": -2.04, "Y": 1.66, "Te": -1.53}, "charges_of_unlike_sites_e": {"Te1": -1.46, "Te2": -1.57}, "mean_basin_volumes_Å3": {"Ag": 37.0, "Y": 17.2, "Te": 40.4}}, "structure": {"cell": {"a": 8.852, "b": 12.23, "c": 4.195}, "sites": [["Ag", "2a", 0, 0, 0], ["Y", "4h", 0.2328, 0, 0.5], ["Y", "4i", 0, 0.2422, 0], ["Te", "2b", 0.5, 0, 0], ["Te", "4f", 0.25, 0.25, 0.5]], "relaxed_in": "r²SCAN+rVV10", "starting_structure": "a calculated one from the Alexandria database"}, "ground_state": {"method": "r²SCAN+rVV10", "program": "our DFT code", "energy_above_hull_meV_per_atom": 36, "magnetic_order": "none"}, "run_times": {"this_property": ["Our DFT code, r²SCAN+rVV10 single point with Bader charges (8 atoms, 384 k-points): 1.7 min on 4 vCPUs (Intel Xeon)."]}}